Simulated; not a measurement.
{"formula": "SrClF", "space_group": "P4/nmm", "property": "relaxed structure and ground state", "method": {"name": "revPBE+D3", "program": "dft", "in_general": "The crystal is relaxed with density functional theory in a plane-wave PAW code, using revPBE+D3, with spin. That is revPBE, a GGA functional, with the D3(BJ) correction for dispersion forces. DFT starts from a learned potential's guess (PET-MAD or PET-OMat) where that lies near the starting structure, and from the starting structure too where the guess goes far. A few collinear magnetic orders are tried wherever a moment survives, and the relaxation keeps the starting symmetry unless such an order lowers it. All this is at 0 K, for perfectly ordered crystals, without zero-point energy, spin–orbit coupling or a Hubbard U."}, "structure": {"origin_choice": 2, "cell": {"a": 4.137, "c": 7.011}, "sites": [["Sr", "2c", 0.25, 0.25, 0.2029], ["Cl", "2c", 0.25, 0.25, 0.6413], ["F", "2a", 0.75, 0.25, 0]], "relaxed_in": "revPBE+D3", "starting_structure": "a measured one from the Crystallography Open Database", "before_relaxation": {"space_group": "P4/nmm", "origin_choice": 2, "cell": {"a": 4.126, "c": 6.958}, "sites": [["Sr", "2c", 0.25, 0.25, 0.2015], ["Cl", "2c", 0.25, 0.25, 0.6429], ["F", "2a", 0.75, 0.25, 0]]}}, "values": {"volume_Å3_per_atom": 20.0, "density_g_per_cm3": 3.93, "formation_energy_eV_per_atom": -3.382, "band_gap_eV": 6.04, "least_direct_gap_eV": 6.04, "magnetic_order": "none"}, "measured": ["Measured at an unlisted temperature: a = 4.126 Å and c = 6.958 Å (Sauvage, Acta Crystallographica B, 1974; COD 9013892). The relaxed volume is 1.3% larger. In the measured cell, the relaxed fractional coordinates put every atom within 0.02 Å of its measured place."], "notes_on_the_results": {"notes": ["Relaxed SrClF: space group P4/nmm, 6 atoms in the primitive cell, 20.00 Å³ per atom, 3.93 g/cm³", "Neighbours: Sr has 4 F at 2.51 Å and 5 Cl (1 at 3.07 and 4 at 3.12 Å). Cl has 5 Sr (1 at 3.07 and 4 at 3.12 Å). F has 4 Sr at 2.51 Å.", "Formation energy: −3.382 eV per atom, from fcc Sr (space group Fm-3m), Cl₂ molecules and F₂ molecules.", "Magnetism: no moments survive from a start with parallel spins.", "Band gap (revPBE+D3): 6.04 eV, direct, at Γ."]}, "run_times": {"this_calculation": ["revPBE+D3 single point, 2 runs (6 atoms): 4 s (72 k-points, spin-polarised) and 5 s (300 k-points) on 4 vCPUs (Intel Xeon).", "revPBE+D3 relaxation (6 atoms, 72 k-points, 5 steps): 6 s on 4 vCPUs (Intel Xeon).", "revPBE+D3 single point with band energies, 2 runs (6 atoms, 72 k-points): 3 s (bands at 3 k-points) and 5 s (bands at 66 k-points) on 4 vCPUs (Intel Xeon).", "s-dftd3, D3 dispersion energies at several volumes (6 atoms): 1 s on 4 vCPUs (AMD EPYC).", "Together these used 96 vCPU-seconds."]}}